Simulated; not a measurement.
{"formula": "Sr2Sb2O2S3", "space_group": "C2/m", "property": "spin–orbit splittings at the band edges", "method": {"name": "r²SCAN with spin–orbit coupling", "program": "dft", "known_error": "In our tests on 11 semiconductors with no atom heavier than tellurium, r²SCAN's split-off energies were typically 5% under the measured ones (in Carrier and Wei, arXiv:cond-mat/0403409), while its gaps are usually too narrow, and its spin splittings have had only one test against measurement (Sakano et al., arXiv:1205.3005)."}, "notes": ["The bands, and so the gap, were made self-consistent with spin–orbit coupling, with no atom moved.", "The crystal has an inversion, which with time reversal keeps every level twofold, so no band's spins are split.", "Coordinates of k are in the reciprocal axes of the conventional cell.", "The remaining notes are on the crystal's structure and ground state.", "The gap in r²SCAN is typically 20 to 30% too narrow, by our tests."], "values": {"r²SCAN_gap_without_the_coupling_eV": 1.34, "r²SCAN_gap_with_the_coupling_eV": 1.29, "valence_top_at": "zone-boundary point k = (1, 0, 0)", "conduction_bottom_at": "Γ", "valence_spin_splitting_meV": 0, "valence_spin_splitting_coefficient_α_eV_Å": 0, "conduction_spin_splitting_meV": 0, "conduction_spin_splitting_coefficient_α_eV_Å": 0}, "measured": ["Measured on Sr2Sb2S3O2 (P21/c): band gap 2.44 eV (powder, diffuse reflectance)."], "structure": {"cell": {"a": 13.006, "b": 3.904, "c": 9.479, "beta": 124.6}, "sites": [["Sr", "4i", 0.0933, 0, 0.3881], ["Sb", "4i", 0.3079, 0, 0.8576], ["O", "4i", 0.3151, 0, 0.6581], ["S", "2a", 0, 0, 0], ["S", "4i", 0.3661, 0, 0.2988]], "relaxed_in": "r²SCAN", "starting_structure": "a calculated one, made by putting other elements into a structure from the Materials Project or the Crystallography Open Database and relaxing it with the learned potential PET-OMat"}, "ground_state": {"method": "r²SCAN", "program": "dft", "energy_above_hull_meV_per_atom": 5, "magnetic_order": "none"}, "notes_on_the_results": {"notes": ["Without the coupling, neither edge is a threefold level that lies clear of the other bands, so no split-off energy is given."]}, "run_times": {"this_property": ["r²SCAN+SOC single point with band energies (9 atoms, 48 k-points, with a search for the band edges over many further k-points): 10 s on 16 vCPUs (AMD EPYC)."]}}